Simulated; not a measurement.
{"formula": "NbV2Pd8", "space_group": "C2/m", "property": "plasma frequency and Fermi velocity", "method": {"name": "r²SCAN", "program": "The DFT code and BoltzTraP2 26.3.1", "known_error": "In our tests on 28 metals, its plasma frequencies missed the measured ones by 13% in the median and were mostly too high, most of all in the magnets Fe and FeSn, at 1.7 and 2.6 times the measured."}, "notes": ["BoltzTraP2 interpolated the bands from 8005 irreducible k-points. The sums over the Fermi surface are at 300 K, without spin–orbit coupling, averaged over magnetic domains. The plasma frequency is Drude's, unscreened. All electrons are taken to have one mean free path λ, which isn't calculated. Correlations that make electrons heavier are left out.", "These are the figures of the magnetic order that is given, and can change much with that order.", "The remaining notes are on the crystal's structure and ground state.", "r²SCAN can give a metal moments that are too large, or that the real one lacks, and can choose the wrong order."], "caution": "The crystal's structure or ground state is in some doubt; see the notes after the results.", "values": {"plasma_frequency_eV": 2.01, "rms_fermi_velocity_1e5_m_per_s": 1.78, "resistivity_times_mean_free_path_1e-16_ohm_m2": 24.1, "lowest_plasma_frequency_eV": 1.88, "highest_plasma_frequency_eV": 2.2, "resistivity_times_mean_free_path_along_best_axis_1e-16_ohm_m2": 20.5, "resistivity_times_mean_free_path_along_worst_axis_1e-16_ohm_m2": 27.5}, "structure": {"cell": {"a": 14.042, "b": 3.912, "c": 6.23, "beta": 106.85}, "sites": [["Nb", "2a", 0, 0, 0], ["V", "4i", 0.2782, 0, 0.3571], ["Pd", "4i", 0.0991, 0, 0.4539], ["Pd", "4i", 0.1815, 0, 0.9167], ["Pd", "4i", 0.3598, 0, 0.809], ["Pd", "4i", 0.4555, 0, 0.2694]], "relaxed_in": "r²SCAN", "starting_structure": "a calculated one from the Alexandria database"}, "ground_state": {"method": "r²SCAN", "program": "dft", "energy_above_hull_meV_per_atom": 34, "magnetic_order": "antiferromagnetic"}, "notes_on_the_results": {"notes": ["The plasma frequency is 2.20 eV at 16° from [101], 1.94 along b and 1.88 at 25° from c, with a root mean square of 2.01. On their own k-mesh, these sums have 0.73 states per eV and atom at the Fermi level.", "The resistivity times λ is 20.5 × 10⁻¹⁶ Ω m² at 17° from [101], 25.3 along b and 27.5 at 26° from c, with a harmonic mean of 24.1.", "The remaining notes are on the crystal's structure and ground state.", "A non-collinear magnetic order, of which none was calculated, is likely to be lower.", "In its magnetic order, a distortion shifts atoms by up to 0.02 Å, which is averaged out in the structure that is given."]}, "run_times": {"this_property": ["r²SCAN single point with band energies, 56 runs (22 atoms, 320 k-points, spin-polarised): from 1.8 min (bands at 160 k-points) to 3.2 min (bands at 267 k-points) on 16 vCPUs, summing to 2.4 h.", "BoltzTraP2, band interpolation and Boltzmann transport, 4 runs (22 atoms, 22 bands): from 4 s (128 irreducible k-points) to 32 s (2,722 irreducible k-points) on 4 vCPUs, summing to 48 s.", "BoltzTraP2, band interpolation and Boltzmann transport (22 atoms, 22 bands, 8,005 irreducible k-points): 2.5 min on 32 vCPUs (AMD EPYC).", "Together these used 40 vCPU-hours."]}}